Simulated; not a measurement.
{"formula": "TlSnVI6", "space_group": "P312", "property": "electric field gradients and quadrupole couplings", "method": {"name": "r²SCAN+U+rVV10 (U = 1 eV on V)", "program": "dft", "known_error": "In our tests on 74 crystals, none a known magnet or with a U, 83 quadrupole couplings lay typically 10% from the measured ones, but small ones can be far off, and in four salts with nearly degenerate d orbitals Fe's Mössbauer splittings were mostly 1.6 to 3 times too large."}, "notes": ["The gradients are for atoms at rest. Vzz is the tensor's principal value of largest size. A coupling is the size of eQVzz/h, for the isotope's tabulated quadrupole moment Q (Stone, IAEA, INDC(NDS)-0833, 2021).", "Spin–orbit coupling is left out, which can move the gradients at and beside Tl, Sn and I. In our tests it moved some heavy elements' by next to nothing, and Bi's in Bi₂Se₃ by over half.", "We haven't compared a gradient at Tl with measurement, so the known error doesn't cover it.", "The gradients are those of the magnetic state, whose order, uneven filling of the orbitals or slight distortion can give a site a gradient or an asymmetry that the structure's symmetry forbids. Where it makes a site's atoms differ, the largest is given. An NQR line leaves out the hyperfine field of that order, which would split it.", "The remaining notes are on the crystal's structure and ground state.", "In our tests on five chlorides and bromides, the gap in r²SCAN with a U was up to 1.5 eV too narrow.", "r²SCAN+U+rVV10 can choose the wrong magnetic order, or give one to a crystal that really has none."], "caution": "The crystal's structure or ground state is in some doubt; see the notes after the results.", "structure": {"cell": {"a": 7.551, "c": 7.332}, "sites": [["Tl", "1a", 0, 0, 0], ["Sn", "1d", "1/3", "2/3", 0.5], ["V", "1f", "2/3", "1/3", 0.5], ["I", "6l", 0.3743, 0.0186, 0.728]], "relaxed_in": "r²SCAN+U+rVV10 (U = 1 eV on V)", "starting_structure": "a calculated one from the Alexandria database"}, "values": {"sites": {"Tl": {"Vzz_1e21_V_per_m2": -2.51, "asymmetry": 0.0}, "Sn": {"Vzz_1e21_V_per_m2": 1.04, "asymmetry": 0.0}, "V": {"Vzz_1e21_V_per_m2": 0.054, "asymmetry": 0.0, "isotope": "51V", "quadrupole_coupling_size_MHz": 0.068, "highest_NQR_line_MHz": 0.015}, "I": {"Vzz_1e21_V_per_m2": -34.5, "asymmetry": 0.7, "Vzz_axis": "at 86° to its shortest bond (to V)", "isotope": "127I", "quadrupole_coupling_size_MHz": 575, "highest_NQR_line_MHz": 160}}}, "ground_state": {"method": "r²SCAN+U+rVV10", "program": "dft", "energy_above_hull_meV_per_atom": 50, "magnetic_order": "antiferromagnetic"}, "notes_on_the_results": {"notes": ["By Löwdin's projections, I's p orbital along the axis of Vzz holds 1.93 electrons, and the two across it 1.67 each on average. These counts move charge from anions to cations, so they compare only between sites with like neighbours, and to about 0.03 electron. In our tests such counts followed large changes of a gradient, but not always those of about 10%.", "The remaining notes are on the crystal's structure and ground state.", "The electrons with a U may settle in several states, and this is the lowest that a search found in this cell.", "The ground state's band edges weren't searched for again with spin–orbit coupling, so its gap with that may be too wide."]}, "run_times": {"this_property": ["r²SCAN+U+rVV10 single point with electric field gradients (18 atoms, 196 k-points, spin-polarised): 75 s on 16 vCPUs (Intel Xeon).", "r²SCAN+U+rVV10 single point (18 atoms, 196 k-points, spin-polarised): 99 s on 16 vCPUs (Intel Xeon).", "Together these used 46 vCPU-minutes."]}}